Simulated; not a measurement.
{"formula": "NaVO3", "space_group": "C2/c", "property": "relaxed structure and ground state", "method": {"name": "PBE0", "program": "dft", "in_general": "The crystal is relaxed with density functional theory in a plane-wave PAW code, using PBE0, a hybrid functional with a quarter of exact exchange, with spin. DFT starts from a learned potential's guess (PET-MAD or PET-OMat) where that lies near the starting structure, and from the starting structure too where the guess goes far. A few collinear magnetic orders are tried wherever a moment survives, and the relaxation keeps the starting symmetry unless such an order lowers it. All this is at 0 K, for perfectly ordered crystals, without zero-point energy, spin–orbit coupling, a Hubbard U or long-range dispersion forces. Here r²SCAN relaxes each crystal first and searches its magnetic orders. PBE0 then relaxes it again on a coarser k-mesh, and its energy is corrected to the usual mesh by the change that r²SCAN shows between the two. In HSE06, where we tested it, that leaves an error of about 2 meV per atom in an insulator, and up to 20 in a metal. Where both functionals give a crystal no moments and a gap of over 0.15 eV, and r²SCAN shows that the coarser mesh displaces its structure, that is corrected in the same way.", "caveats": ["It was published in Cc, but has C2/c within 0.1 Å."]}, "values": {"volume_Å3_per_atom": 14.26, "density_g_per_cm3": 2.84, "band_gap_eV": 5.8, "least_direct_gap_eV": 5.84, "magnetic_order": "none"}, "structure": {"cell": {"a": 10.7, "b": 9.625, "c": 5.892, "beta": 109.89}, "sites": [["Na", "4e", 0, 0.0914, 0.25], ["Na", "4e", 0, 0.7207, 0.25], ["V", "8f", 0.2077, 0.4123, 0.2278], ["O", "8f", 0.13, 0.099, 0.6704], ["O", "8f", 0.142, 0.259, 0.1775], ["O", "8f", 0.1509, 0.4977, 0.9413]], "relaxed_in": "PBE0", "starting_structure": "a measured one from the Crystallography Open Database", "before_relaxation": {"space_group": "Cc", "cell": {"a": 10.494, "b": 9.434, "c": 5.863, "beta": 108.8}, "sites": [["Na", "4a", 0, 0.088, 0], ["Na", "4a", 0, 0.295, 0.5], ["V", "4a", 0.2076, 0.4102, 0.9887], ["V", "4a", 0.2925, 0.0897, 0.5109], ["O", "4a", 0.127, 0.099, 0.414], ["O", "4a", 0.143, 0.252, 0.933], ["O", "4a", 0.147, 0.494, 0.213], ["O", "4a", 0.352, 0.008, 0.292], ["O", "4a", 0.356, 0.247, 0.574], ["O", "4a", 0.373, 0.399, 0.085]]}}, "measured": ["Measured at an unlisted temperature, in space group Cc: a = 10.494 Å, b = 9.434 Å, c = 5.863 Å and β = 108.80° (Ferroelectrics 9, 49, 1975; COD 1536810). The relaxed volume is 3.9% larger. The relaxed crystal is more symmetric than the measured one: its cell's shape differs by strains of up to 1.6%, and its atoms are displaced by up to 0.16 Å."], "notes_on_the_results": {"notes": ["Relaxed NaVO₃: space group C2/c, 20 atoms in the primitive cell, 14.26 Å³ per atom, 2.84 g/cm³", "The crystal began in space group Cc with 20 atoms in the primitive cell, and ended within 0.03 Å of this higher symmetry.", "Neighbours: Na1 has 6 O (2 at 2.35, 2 at 2.39 and 2 at 2.44 Å) [NaO₆ octahedron, angles 83 to 93°]. Na2 has 6 O (2 at 2.37, 2 at 2.47 and 2 at 2.66 Å). V has 4 O at 1.62 to 1.80 Å [VO₄ tetrahedron, uneven bonds]. O1 has 1 V at 1.64 Å and 3 Na (1 at 2.37, 1 at 2.39 and 1 at 2.44 Å). O2 has 1 V at 1.62 Å and 2 Na at 2.35 and 2.47 Å. O3 has 2 V at 1.79 and 1.80 Å (143° apart) and 1 Na at 2.66 Å. The shortest Na–V distance is 3.20 Å, V–V 3.40 Å and Na–Na 3.43 Å.", "DFT ends in this structure both from the starting structure and from a learned potential's guess. Those two relaxations were in r²SCAN, from whose result PBE0 went on.", "Formation energy: −2.406 eV per atom, from bcc Na (space group Im-3m), bcc V (space group Im-3m) and O₂ molecules.", "Magnetism: no moments.", "r²SCAN had relaxed the crystal to 13.84 Å³ per atom.", "The first relaxation, in r²SCAN, raised the starting structure's symmetry, so PBE0 began with the higher symmetry.", "Band gap (PBE0): 5.80 eV, indirect, from a point near k = (0.14, 0, −0.23) to the zone-boundary point k = (1, 0, 0). The least direct gap is 5.84 eV, at a point near k = (0.15, 0, −0.21). On this structure r²SCAN's gap is 3.76 eV, and its least direct gap is 3.80 eV. Here k is in the reciprocal axes of the conventional cell."]}, "run_times": {"this_calculation": ["r²SCAN single point, 3 runs (20 atoms): from 4 s (12 k-points) to 23 s (36 k-points, spin-polarised) on 4 vCPUs, summing to 47 s.", "r²SCAN single point (20 atoms, 144 k-points): 7 s on 16 vCPUs (AMD EPYC).", "r²SCAN relaxation (20 atoms, 36 k-points, 9 steps): 34 s on 4 vCPUs (Intel Xeon 6975P-C).", "r²SCAN relaxation, 2 runs (20 atoms): 5 s (30 k-points, 5 steps) and 6 s (144 k-points, 2 steps) on 16 vCPUs (AMD EPYC).", "PBE0 relaxation (20 atoms, 12 k-points, 6 steps): 86 s on 16 vCPUs (Intel Xeon).", "r²SCAN single point with band energies, 2 runs (20 atoms, 36 k-points): 5 s (bands at 34 k-points) and 10 s (bands at 89 k-points) on 16 vCPUs.", "PBE0 single point with band energies (20 atoms, 18 k-points, bands at 3 k-points): 16 s on 16 vCPUs (AMD EPYC).", "Together these used 41 vCPU-minutes."]}}